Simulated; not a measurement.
{"formula": "Mn4GeSe8", "space_group": "R-3m", "property": "plasma frequency and Fermi velocity", "method": {"name": "r²SCAN", "program": "The DFT code and BoltzTraP2 26.3.1", "known_error": "In our tests on 28 metals, its plasma frequencies missed the measured ones by 13% in the median and were mostly too high, most of all in the magnets Fe and FeSn, at 1.7 and 2.6 times the measured."}, "notes": ["BoltzTraP2 interpolated the bands from 580 irreducible k-points. The sums over the Fermi surface are at 300 K, without spin–orbit coupling. The plasma frequency is Drude's, unscreened. All electrons are taken to have one mean free path λ, which isn't calculated. Correlations that make electrons heavier are left out.", "These are the figures of the magnetic order that is given, and can change much with that order.", "The remaining notes are on the crystal's structure and ground state.", "Without a U, r²SCAN can turn an insulating sulfide or selenide with moments into a metal, as r²SCAN did GaV₄S₈ in our tests, though most such metals had no gap in HSE06 either.", "r²SCAN can give a metal moments that are too large, or that the real one lacks, and can choose the wrong order."], "caution": "The crystal's structure or ground state is in some doubt; see the notes after the results.", "structure": {"cell": {"a": 7.327, "c": 18.818}, "sites": [["Mn", "3a", 0, 0, 0], ["Mn", "9e", 0.5, 0, 0], ["Ge", "3b", 0, 0, 0.5], ["Se", "6c", 0, 0, 0.2605], ["Se", "18h", 0.1634, 0.8366, 0.5906]], "relaxed_in": "r²SCAN", "starting_structure": "a calculated one from the Alexandria database"}, "values": {"plasma_frequency_eV": 2.22, "rms_fermi_velocity_1e5_m_per_s": 3.34, "resistivity_times_mean_free_path_1e-16_ohm_m2": 36.0, "lowest_plasma_frequency_eV": 2.18, "highest_plasma_frequency_eV": 2.29, "resistivity_times_mean_free_path_along_best_axis_1e-16_ohm_m2": 32.8, "resistivity_times_mean_free_path_along_worst_axis_1e-16_ohm_m2": 37.8, "spin_polarisation_of_current_percent": 98}, "ground_state": {"method": "r²SCAN", "program": "dft", "energy_above_hull_meV_per_atom": 57, "magnetic_order": "ferromagnetic"}, "notes_on_the_results": {"notes": ["The plasma frequency is 2.18 eV in the ab plane and 2.29 along c, with a root mean square of 2.22.", "The resistivity times λ is 37.8 × 10⁻¹⁶ Ω m² in the ab plane and 32.8 along c, with a harmonic mean of 36.0.", "The mean plasma frequency is 2.21 eV for the majority spin and 0.24 eV for the minority spin, which add in squares. In these sums the two spins have 0.38 and 0.00 states per eV and atom. With one relaxation time, the current's spin polarisation is 98%, in favour of the majority spin.", "The remaining notes are on the crystal's structure and ground state.", "Another structure of this formula, one built by analogy with a form of GeV₄Se₈, in space group F-43m, lies 7 meV per atom below the crystal.", "The Mn ions lie on a symmetry axis and, by a rough count from the net moment, may have their d level partly filled, and no run started from a Jahn–Teller distortion that alternates from ion to ion. So r²SCAN could have missed a gap that needs such a distortion, or an order of the orbitals or charges."]}, "run_times": {"this_property": ["r²SCAN single point with band energies, 8 runs (13 atoms, 7×7×7 k-mesh, spin-polarised): from 24 s (bands at 85 k-points) to 59 s (bands at 320 k-points) on 16 vCPUs (AMD EPYC), summing to 5.8 min.", "BoltzTraP2, band interpolation and Boltzmann transport, 4 runs (13 atoms, 11 bands): from 3 s (85 irreducible k-points) to 4 s (580 irreducible k-points) on 4 vCPUs (Intel Xeon), summing to 15 s.", "Together these used 94 vCPU-minutes."]}}